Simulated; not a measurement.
{"formula": "BaZnO2", "space_group": "P3_121", "property": "Seebeck coefficient against doping and temperature", "of": {"carriers": "electrons"}, "method": {"name": "Boltzmann equation at a constant relaxation time, on HSE06's bands with spin–orbit coupling, as our own script fitted them to its levels and r²SCAN's", "program": "The DFT code and BoltzTraP2 26.3.1", "known_error": "In our only tests with gaps over 1 eV in r²SCAN, on three oxides and TiCoSb, whose gaps reach 2.2 eV, it fell short of all 14 measured coefficients, typically by a third."}, "notes": ["BoltzTraP2 interpolated the bands from 74 k-points that symmetry leaves distinct, and misses further points near the edges by about 3 meV.", "Each mass is that of one parabolic band with as many electrons and the same conductivity or Seebeck coefficient.", "The values without an axis are for grains of all orientations side by side.", "While one sign of carrier conducts, the coefficient depends on how the relaxation time changes with energy, and not on its length. The second set of values has scattering in proportion to the density of states, which in doped crystals missed measurements by more, nearly always falling short, and sometimes had the wrong sign.", "The highest power factor is sought among the dopings of 10¹⁷ to 10²¹ per cm³ that give the coefficient the carriers' own sign, and leave the Fermi level within 0.5 eV of the gap.", "Doping only moves the Fermi level in the static crystal's bands, which is crude at 10²¹ per cm³. Phonon drag and polarons are left out, and whether the crystal can be so doped or so heated isn't calculated.", "The remaining notes are on the crystal's structure and ground state.", "The gap in r²SCAN is typically 20 to 30% too narrow, by our tests."], "caution": "Some of these results are doubtful; see the notes after them.", "structure": {"cell": {"a": 5.881, "c": 6.729}, "sites": [["Ba", "3a", 0.346, 0, "1/3"], ["Zn", "3b", 0.4162, 0, "5/6"], ["O", "6c", 0.1272, 0.7036, 0.9593]], "relaxed_in": "r²SCAN", "starting_structure": "a measured one from the Crystallography Open Database"}, "values": {"net_doping_per_cm3": [1e+18, 1e+19, 1e+20, 1e+21], "seebeck_coefficient_microvolt_per_K": {"300 K": [-372, -184, -54, null], "600 K": [-462, -268, -102, null], "900 K": [-516, -320, -141, null]}, "seebeck_coefficient_with_scattering_by_density_of_states_microvolt_per_K": {"300 K": [-322, -143, -33, null], "600 K": [-412, -221, -67, null], "900 K": [-464, -269, -98, null]}, "seebeck_coefficient_by_axis_microvolt_per_K": {"a": {"300 K": [-372, -184, -55, null], "600 K": [-462, -268, -103, null], "900 K": [-516, -320, -142, null]}, "c": {"300 K": [-371, -184, -54, null], "600 K": [-461, -267, -102, null], "900 K": [-515, -319, -140, null]}}, "conductivity_over_relaxation_time_1e18_per_ohm_m_s": {"300 K": [0.071, 0.71, 6.6, null], "600 K": [0.069, 0.69, 6.5, null], "900 K": [0.067, 0.67, 6.4, null]}, "conductivity_over_relaxation_time_by_axis_1e18_per_ohm_m_s": {"a": {"300 K": [0.069, 0.68, 6.4, null], "600 K": [0.067, 0.67, 6.3, null], "900 K": [0.065, 0.65, 6.2, null]}, "c": {"300 K": [0.076, 0.75, 7.0, null], "600 K": [0.073, 0.73, 6.9, null], "900 K": [0.071, 0.7, 6.7, null]}}, "fermi_level_above_the_conduction_band_bottom_eV": {"300 K": [-0.04, 0.03, 0.19, null], "600 K": [-0.15, -0.02, 0.18, null], "900 K": [-0.27, -0.08, 0.16, null]}, "conductivity_mass_in_electron_masses": {"300 K": [0.39, 0.4, 0.42, null], "600 K": [0.41, 0.41, 0.43, null], "900 K": [0.42, 0.42, 0.44, null]}, "seebeck_mass_in_electron_masses": {"300 K": [0.39, 0.39, 0.4, null], "600 K": [0.39, 0.39, 0.4, null], "900 K": [0.4, 0.4, 0.4, null]}, "highest_power_factor_over_relaxation_time_1e10_W_per_m_K2_s": {"300 K": 2.6, "600 K": 7.1, "900 K": 13}, "doping_at_that_power_factor_per_cm3": {"300 K": 2e+19, "600 K": 6e+19, "900 K": 1e+20}, "seebeck_coefficient_at_that_power_factor_microvolt_per_K": {"300 K": -131, "600 K": -135, "900 K": -134}, "gap_of_these_bands_eV": 3.93}, "ground_state": {"method": "r²SCAN", "program": "dft", "energy_above_hull_meV_per_atom": 0, "magnetic_order": "none"}, "notes_on_the_results": {"notes": ["The bands are r²SCAN's, corrected by a fit to HSE06's own levels at 44 k-points. Near the edges the fit misses a point that is left out of it by about 4 meV, on average.", "The bands have a gap of 3.93 eV, against a gap of 2.84 eV in r²SCAN with spin–orbit coupling.", "Within 0.3 eV of their bottom, the conduction bands have minima at Γ (one valley).", "A null Seebeck coefficient at one doping is where the Fermi level would lie over 0.5 eV beyond the gap, which wasn't calculated."]}, "run_times": {"this_property": ["r²SCAN+SOC single point with band energies, 5 runs (12 atoms, 4×4×4 k-mesh): from 13 s (bands at 6 k-points) to 42 s (bands at 36 k-points) on 16 vCPUs (AMD EPYC), summing to 1.8 min.", "Gaussian-process model of a hybrid's correction to the bands, 3 runs: 1 to 2 s each on 4 vCPUs (AMD EPYC), summing to 4 s.", "HSE06+SOC single point with band energies, 2 runs (12 atoms, 18 k-points, light settings): 5.1 min (bands at 17 k-points) and 8.5 min (bands at 21 k-points) on 16 vCPUs (AMD EPYC).", "BoltzTraP2, band interpolation and Boltzmann transport (12 atoms, 26 bands, 74 irreducible k-points): 8 s on 4 vCPUs (AMD EPYC).", "BoltzTraP2, band interpolation and search for valleys (12 atoms, 26 bands, 74 irreducible k-points): 4 s on 4 vCPUs (AMD EPYC).", "Together these used 4.1 vCPU-hours."]}}